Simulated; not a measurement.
{"formula": "Ba2Mg5Ag5", "space_group": "Pmmm", "property": "relaxed structure and formation energy", "method": {"name": "r²SCAN", "program": "dft", "known_error": "On alloys and other crystals with few anions or none in our tests, it missed measured formation enthalpies by 0.05 eV per atom and volumes by 1.5% on average. Its competing phases and elements may have used any of our builds. Put on one zero, their energies agreed within 0.13 meV per atom in nine of ten, but about one magnetic run in fifty ended in another state."}, "notes": ["A learned potential took the relaxation's first steps, and DFT finished it. No distortion of lower symmetry was looked for, except any that an order of spins or orbitals brings, so the crystal may be unstable against one.", "The hull is built from a list of measured and predicted phases of these elements, in the same method. Most of those were relaxed by a learned potential and then loosely by DFT, which in a few left the potential's cell as it was.", "In our tests the cohesive energies of 22 transition metals missed by 0.4 eV per atom on average, and a compound carries its elements' errors in proportion.", "The states at the Fermi level are averaged over about 0.1 eV.", "A label such as Ba1 counts that element's sites, in the structure's order.", "The formation energy is relative to bcc Ba, hcp Mg and fcc Ag.", "Our list of phases has no other structure of this formula, so none was compared."], "caution": "Some of these results are doubtful; see the notes after them.", "values": {"formation_energy_eV_per_atom": -0.187, "energy_above_hull_meV_per_atom": 32, "cohesive_energy_eV_per_atom": 2.44, "band_gap_eV": 0.0, "states_at_fermi_level_per_eV_per_atom": 0.46, "unenhanced_sommerfeld_coefficient_mJ_per_K2_per_mol_of_atoms": 1.09, "density_g_per_cm3": 5.2, "volume_Å3_per_atom": 24.91, "magnetic_order": "ferromagnetic", "kind_of_order_is_decided_in_this_method": false, "net_moment_μB_per_formula_unit": 0.8, "dimensions_of_bonding": 3, "is_polar": false, "nearest_neighbours_Å": {"Ag–Ag": 2.87, "Mg–Ag": 2.88, "Ba–Ag": 3.49}, "neighbours": {"Ba1": "10 Ag (2 at 3.49, 4 at 3.54 and 4 at 3.84 Å) and 8 Mg at 3.77 Å", "Ba2": "6 Ag (2 at 3.55 and 4 at 3.56 Å), 12 Mg (4 at 3.84 and 8 at 3.88 Å) and 2 Ba at 4.59 Å", "Mg1": "4 Ag at 2.91 Å, 4 Mg at 3.14 Å and 4 Ba at 3.84 Å [icosahedron]", "Mg2": "5 Ag (2 at 2.88, 2 at 2.93 and 1 at 2.97 Å), 3 Mg (1 at 3.05, 1 at 3.11 and 1 at 3.14 Å) and 4 Ba (2 at 3.77 and 2 at 3.88 Å) [icosahedron]", "Ag1": "4 Ag at 2.87 Å, 4 Mg at 2.97 Å and 4 Ba at 3.84 Å [icosahedron]", "Ag2": "6 Mg (2 at 2.91 and 4 at 2.93 Å), 3 Ba (1 at 3.49 and 2 at 3.56 Å) and 3 Ag (2 at 3.55 and 1 at 3.57 Å)", "Ag3": "5 Ag (2 at 2.87, 1 at 3.46 and 2 at 3.55 Å), 4 Mg at 2.88 Å and 3 Ba (2 at 3.54 and 1 at 3.55 Å)"}, "lowest_mixture_of_other_formulas": [{"formula": "BaMg4Ag2", "space_group": "P4_2/mnm", "share_of_atoms": 0.583, "formation_energy_eV_per_atom": -0.191, "structure_is_from": "Alexandria"}, {"formula": "BaAg2", "space_group": "P6/mmm", "share_of_atoms": 0.25, "formation_energy_eV_per_atom": -0.291, "structure_is_from": "the Materials Project"}, {"formula": "MgAg", "space_group": "Pm-3m", "share_of_atoms": 0.167, "formation_energy_eV_per_atom": -0.211, "structure_is_from": "the Materials Project"}], "energy_above_that_mixture_meV_per_atom": 32}, "structure": {"cell": {"a": 4.591, "b": 6.166, "c": 10.558}, "sites": [["Ba", "1a", 0, 0, 0], ["Ba", "1g", 0, 0.5, 0.5], ["Mg", "1d", 0.5, 0, 0.5], ["Mg", "4v", 0.5, 0.2526, 0.2418], ["Ag", "1f", 0.5, 0.5, 0], ["Ag", "2q", 0, 0, 0.3307], ["Ag", "2r", 0, 0.5, 0.1639]], "relaxed_in": "r²SCAN", "before_relaxation": {"source": "a calculated one from the Alexandria database", "space_group": "Pmmm", "cell": {"a": 4.709, "b": 6.123, "c": 10.548}, "sites": [["Ba", "1a", 0, 0, 0], ["Ba", "1g", 0, 0.5, 0.5], ["Mg", "1d", 0.5, 0, 0.5], ["Mg", "4v", 0.5, 0.2525, 0.2409], ["Ag", "1f", 0.5, 0.5, 0], ["Ag", "2q", 0, 0, 0.3293], ["Ag", "2r", 0, 0.5, 0.1686]]}}, "notes_on_the_results": {"notes": ["The BaAg₂ in the mixture lies 7 meV per atom below a measured form, which is in space group Imma (COD 2009180).", "The relaxed crystal is itself among the listed phases, one from Alexandria.", "The magnetic order is undecided, since no order with opposed spins was tried. DFT often gives a metal weak moments that the real one lacks, so this one's may not be real."]}, "run_times": {"relaxation_and_ground_state": ["The learned potential PET-MAD, first guess at the structure, which DFT may not use (12 atoms): 12 s on 4 vCPUs (AMD EPYC).", "r²SCAN single point, 5 runs (12 atoms): from 11 s (120 k-points, light settings) to 41 s (120 k-points, spin-polarised, light settings) on 4 vCPUs (AMD EPYC), summing to 2.3 min.", "r²SCAN single point (12 atoms, 288 k-points, spin-polarised): 36 s on 16 vCPUs (AMD EPYC).", "r²SCAN relaxation, 2 runs (12 atoms, spin-polarised): 39 s (126 k-points, 4 steps) and 80 s (288 k-points, 5 steps) on 16 vCPUs (AMD EPYC).", "r²SCAN single point with band energies (12 atoms, 288 k-points, bands at 165 k-points, spin-polarised): 63 s on 16 vCPUs (AMD EPYC).", "Together these used 68 vCPU-minutes."]}}